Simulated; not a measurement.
{"material": "amorphous SiO₂/largely crystalline HfO₂ with an oxide layer of 50% Sr and 50% Y", "family": "dipole layers between amorphous silica and largely crystalline hafnia", "design": {"dopant": "Sr", "codopant": "Y", "share": 50}, "added_cations_1e14_per_cm2": {"Sr": 3.63, "Y": 3.63}, "method": "Learned potentials made this structure. NEP89 quenched the two films, and PET-MAD relaxed them, and then, with every mass set to 25 u, melted the middle of the stack at 5000 K, held it at 3200 K for 4.5 ps, cooled it to 1400 K in 9 ps and then to 100 K, and relaxed it. r²SCAN at 500 eV (PAW, Γ point, dipole correction) then relaxed it for up to 12 steps, towards 0.12 eV/Å. Atoms tagged 0 stayed where the potentials put them, and those tagged 2 moved as one body. The undoped stacks' and crystalline oxides' values were calculated beforehand in the DFT code, with the same PAW files. A threshold shift is the vacuum step of a blank, which is the same stack with a layer of HfO₂, less this stack's.", "check_against_measurements": "This method missed its check: for six elements, differences between mean shifts were 0.32 V off, where 0.25 was allowed and predicting no change gives 0.44. That supports a large change's direction, and not its size. The other quantities are unchecked. Measured with Sr alone, in other stacks: the most negative of five caps of unknown dose (Kirsch et al., Applied Physics Letters, 2008), whose shifts were 0.25 to 0.6 V in size (Sivasubramani et al., VLSI Symposium 2007). Measured with Y alone, in other stacks: −0.14 V for 0.1 nm of its oxide, and −0.22 V for 0.7 nm (Zheng et al., IEEE Transactions on Electron Devices, 2022).", "limits": "There is no silicon channel, gate metal or fixed charge, and the layer was put at the interface by hand. The potentials have no explicit long-range electrostatics. PET-MAD's energies favour large dipoles more than r²SCAN's do, so it probably exaggerates differences between layers. The slab's free faces can set its gap. The melt's height is fixed by an assumed volume for each oxide, which the added thickness mostly repeats.", "note": "This is one small glass. Its step scatters from glass to glass by 0.6 to 1.2 V, depending on the layer, so only the mean of many is a prediction. A state's shares are as the DFT code divides it among the atoms, and another division would give other shares.", "zero_of_the_shifts": "The blank only adds HfO₂ to HfO₂, which should shift nothing, yet its vacuum step lies 0.26 ± 0.05 V from that of the stack with no layer, for an unknown cause. So the zero of these shifts is unsure by about that much, and those from the blank were mostly more negative than the measured ones.", "threshold_shift_of_all_cells_V": {"mean": -0.611, "standard_error": 0.078, "cells": 128, "mean_from_the_stack_with_no_layer": -0.346}, "r2SCAN": {"vacuum_step_hafnia_less_silica_eV": -1.465, "slab_gap_eV": 3.076, "highest_filled_state_shares": {"O": 0.95, "Si": 0.04, "Hf": 0.0, "Sr": 0.01, "Y": 0.0}, "lowest_empty_state_shares": {"O": 0.4, "Si": 0.0, "Hf": 0.6, "Sr": 0.0, "Y": 0.0}, "threshold_shift_V": -0.055, "largest_force_left_eV_per_angstrom": 0.105, "dopants": {"Sr": {"effective_coordination_number": 4.44, "oxygen_bond_angstrom": 2.462, "share_of_its_oxygens_on_Si": 0.67, "share_of_its_oxygens_on_Hf": 0.39}, "Y": {"effective_coordination_number": 4.55, "oxygen_bond_angstrom": 2.221, "share_of_its_oxygens_on_Si": 0.61, "share_of_its_oxygens_on_Hf": 0.5}}, "Si_O_Si_bridges": 39, "oxygens_on_one_Si": 18, "O_O_bonds": 0}, "structure_from_the_learned_potentials": {"cell_angstrom": [10.5, 10.5, 29.0], "elements": "O Si O Si O O O Si O O Si Si O O Si Si O Si O Si O O O O O O Si O O Si Si O Si O O O O O O O O O Si O Si Si Si Si O O O O O O O O Si Si O O O O Si Si O O Si O O O O Si O O Hf O Hf O O O O O O O Hf Hf O Hf O O O O O O O O O O O Hf O Hf O O O Hf Hf O Hf O Hf O O O O Hf O O O O O Hf Hf Hf O Hf O Hf O O O O O Hf Hf O Hf Hf Hf O Hf O Hf O Sr Y O O Y Sr O O Y O O Sr O Y O O O Sr", "tags": "100110101110011100010110001110011100100000011001011110001000101100111110121121111111111222122111222222212111222122212121222111112221211222211122111111111111111111", "positions_angstrom": [[8.036, 9.485, 16.235], [8.084, 5.656, 6.438], [2.458, 1.23, 7.634], [1.924, 1.816, 10.923], [4.427, 6.321, 9.745], [4.621, 7.228, 5.343], [3.497, 1.276, 10.872], [8.967, 0.831, 7.022], [4.218, 3.831, 10.876], [6.659, 8.979, 10.872], [4.806, 2.316, 10.781], [7.81, 8.662, 6.64], [7.625, 8.585, 8.273], [8.343, 7.128, 10.225], [2.374, 6.91, 12.135], [7.845, 8.651, 9.914], [8.011, 5.58, 8.067], [2.859, 3.557, 5.605], [8.404, 7.239, 6.111], [7.87, 4.812, 11.668], [5.014, 1.647, 7.081], [1.372, 6.008, 13.027], [2.019, 2.922, 9.749], [6.356, 9.006, 6.008], [0.539, 3.223, 7.803], [4.599, 8.04, 7.807], [7.154, 0.327, 16.37], [6.191, 2.81, 14.374], [6.287, 5.226, 11.42], [5.016, 5.669, 5.757], [3.93, 6.607, 8.233], [5.686, 0.256, 15.751], [1.242, 7.351, 9.1], [1.864, 6.969, 10.547], [9.648, 1.973, 6.074], [4.716, 5.544, 7.335], [0.85, 0.597, 10.559], [10.43, 6.488, 8.791], [6.643, 5.344, 5.673], [5.637, 10.237, 8.596], [2.336, 6.854, 7.991], [2.965, 3.714, 7.217], [6.07, 1.26, 8.228], [7.842, 0.946, 13.265], [4.734, 5.35, 10.996], [10.417, 3.417, 6.284], [4.815, 8.59, 6.277], [7.788, 6.411, 14.163], [9.85, 0.458, 8.317], [9.244, 9.523, 10.337], [8.411, 5.884, 12.734], [5.619, 1.859, 12.074], [2.497, 8.416, 12.596], [3.967, 4.629, 5.01], [7.546, 1.38, 7.581], [0.984, 8.976, 8.882], [2.557, 6.612, 16.442], [3.644, 0.997, 6.492], [3.87, 9.921, 6.062], [9.304, 4.615, 6.053], [5.766, 2.287, 9.489], [1.226, 3.705, 5.302], [8.958, 5.977, 9.314], [6.868, 2.17, 13.05], [8.76, 9.914, 6.235], [3.258, 1.998, 5.246], [10.493, 10.125, 9.507], [3.891, 6.086, 12.196], [7.873, 3.294, 12.289], [8.852, 4.719, 10.372], [7.217, 5.042, 14.878], [2.073, 2.758, 8.169], [1.5, 2.583, 20.173], [3.26, 9.164, 22.168], [8.761, 3.896, 18.901], [8.312, 5.534, 19.873], [1.508, 8.049, 22.453], [1.763, 5.113, 16.569], [8.561, 0.06, 19.935], [5.018, 0.185, 19.835], [3.444, 3.717, 14.168], [1.619, 0.013, 19.768], [5.391, 5.583, 19.258], [0.129, 0.3, 14.599], [3.273, 1.084, 19.918], [4.866, 3.799, 18.637], [8.549, 7.994, 20.338], [10.259, 0.136, 23.556], [8.508, 4.234, 23.982], [5.006, 4.233, 23.99], [1.538, 7.415, 20.265], [8.51, 1.428, 23.931], [1.511, 9.488, 23.98], [3.022, 4.743, 19.116], [5.2, 3.966, 16.592], [3.41, 2.302, 18.226], [10.258, 9.164, 22.167], [8.507, 9.486, 23.982], [5.008, 6.676, 23.933], [3.26, 5.384, 23.558], [10.256, 1.386, 21.972], [3.26, 0.133, 23.559], [1.505, 6.678, 23.925], [10.076, 0.11, 17.782], [1.504, 1.429, 23.929], [10.4, 1.031, 19.735], [10.156, 6.724, 19.88], [1.534, 2.417, 16.411], [6.759, 0.134, 23.558], [3.261, 3.914, 22.167], [8.507, 2.798, 22.456], [0.138, 5.057, 18.786], [6.754, 3.915, 22.169], [3.26, 1.387, 21.976], [5.009, 9.485, 23.986], [1.608, 3.539, 18.198], [6.753, 6.638, 21.976], [1.312, 7.492, 15.921], [6.756, 9.165, 22.166], [8.516, 2.552, 20.364], [10.258, 6.636, 21.972], [8.507, 8.049, 22.456], [6.757, 5.383, 23.56], [3.379, 6.668, 19.736], [6.948, 7.924, 18.169], [8.536, 9.265, 18.294], [6.998, 0.32, 18.013], [6.748, 1.23, 19.815], [1.511, 4.236, 23.982], [3.26, 6.637, 21.975], [5.012, 1.428, 23.935], [4.938, 7.827, 20.363], [8.51, 6.675, 23.926], [7.119, 3.499, 16.131], [6.736, 6.938, 19.841], [10.26, 3.912, 22.167], [5.008, 8.047, 22.457], [1.51, 2.798, 22.455], [10.259, 5.384, 23.555], [10.233, 2.552, 18.267], [10.291, 1.458, 16.168], [8.095, 1.67, 16.096], [5.008, 2.797, 22.459], [6.757, 1.389, 21.975], [0.433, 8.46, 13.992], [1.44, 4.072, 14.053], [9.077, 7.011, 14.921], [3.816, 6.576, 15.435], [9.852, 1.547, 12.988], [5.582, 8.272, 16.146], [1.361, 2.456, 12.286], [5.081, 2.682, 20.322], [4.961, 5.196, 14.3], [9.862, 7.684, 18.139], [3.186, 7.207, 17.827], [3.926, 1.929, 15.636], [6.875, 3.016, 18.359], [10.12, 6.201, 16.626], [6.391, 7.194, 14.132], [8.637, 4.517, 16.975], [10.07, 2.938, 14.596], [4.496, 9.298, 10.331]]}, "structure_after_r2SCAN": {"cell_angstrom": [10.5, 10.5, 29.0], "elements": "O Si O Si O O O Si O O Si Si O O Si Si O Si O Si O O O O O O Si O O Si Si O Si O O O O O O O O O Si O Si Si Si Si O O O O O O O O Si Si O O O O Si Si O O Si O O O O Si O O Hf O Hf O O O O O O O Hf Hf O Hf O O O O O O O O O O O Hf O Hf O O O Hf Hf O Hf O Hf O O O O Hf O O O O O Hf Hf Hf O Hf O Hf O O O O O Hf Hf O Hf Hf Hf O Hf O Hf O Sr Y O O Y Sr O O Y O O Sr O Y O O O Sr", "tags": "100110101110011100010110001110011100100000011001011110001000101100111110121121111111111222122111222222212111222122212121222111112221211222211122111111111111111111", "positions_angstrom": [[8.483, 9.578, 16.206], [8.084, 5.656, 6.438], [2.458, 1.23, 7.634], [2.01, 1.801, 10.91], [4.493, 6.31, 9.728], [4.621, 7.228, 5.343], [3.586, 1.28, 10.881], [8.967, 0.831, 7.022], [4.305, 3.842, 10.864], [6.723, 9.037, 10.886], [4.892, 2.326, 10.802], [7.81, 8.662, 6.64], [7.625, 8.585, 8.273], [8.326, 7.118, 10.218], [2.496, 6.926, 12.105], [7.876, 8.661, 9.911], [8.011, 5.58, 8.067], [2.859, 3.557, 5.605], [8.404, 7.239, 6.111], [7.986, 4.806, 11.643], [5.014, 1.647, 7.081], [1.548, 6.042, 13.065], [2.068, 2.92, 9.747], [6.356, 9.006, 6.008], [0.539, 3.223, 7.803], [4.599, 8.04, 7.807], [7.56, 0.389, 16.357], [6.467, 2.826, 14.384], [6.377, 5.214, 11.49], [5.016, 5.669, 5.757], [3.93, 6.607, 8.233], [6.079, 0.299, 15.776], [1.248, 7.351, 9.106], [1.896, 6.954, 10.542], [9.648, 1.973, 6.074], [4.716, 5.544, 7.335], [0.912, 0.605, 10.539], [10.43, 6.488, 8.791], [6.643, 5.344, 5.673], [5.637, 10.237, 8.596], [2.336, 6.854, 7.991], [2.965, 3.714, 7.217], [6.07, 1.26, 8.228], [8.01, 0.936, 13.197], [4.833, 5.358, 10.987], [10.417, 3.417, 6.284], [4.815, 8.59, 6.277], [8.104, 6.437, 14.086], [9.85, 0.458, 8.317], [9.29, 9.498, 10.326], [8.643, 5.868, 12.647], [5.722, 1.9, 12.103], [2.66, 8.452, 12.5], [3.967, 4.629, 5.01], [7.546, 1.38, 7.581], [0.984, 8.976, 8.882], [2.938, 6.753, 16.377], [3.644, 0.997, 6.492], [3.87, 9.921, 6.062], [9.304, 4.615, 6.053], [5.828, 2.282, 9.499], [1.226, 3.705, 5.302], [8.964, 5.985, 9.299], [7.032, 2.164, 13.022], [8.76, 9.914, 6.235], [3.258, 1.998, 5.246], [10.516, 10.135, 9.502], [4.007, 6.117, 12.171], [8.018, 3.293, 12.262], [8.896, 4.697, 10.307], [7.535, 5.075, 14.804], [2.073, 2.758, 8.169], [1.939, 2.771, 20.124], [3.724, 9.354, 22.111], [9.189, 4.053, 18.832], [8.759, 5.688, 19.819], [1.971, 8.24, 22.396], [2.151, 5.257, 16.539], [9.005, 0.23, 19.921], [5.456, 0.375, 19.793], [3.758, 3.761, 14.111], [2.06, 0.205, 19.756], [5.833, 5.753, 19.14], [0.422, 0.409, 14.587], [3.714, 1.271, 19.871], [5.281, 3.956, 18.575], [9.011, 8.162, 20.269], [10.722, 0.327, 23.499], [8.97, 4.425, 23.925], [5.469, 4.424, 23.933], [1.99, 7.57, 20.206], [8.973, 1.619, 23.874], [1.974, 9.679, 23.923], [3.452, 4.91, 19.053], [5.587, 4.064, 16.54], [3.817, 2.463, 18.163], [10.721, 9.355, 22.11], [8.97, 9.677, 23.925], [5.471, 6.868, 23.876], [3.723, 5.574, 23.501], [10.718, 1.578, 21.915], [3.724, 0.324, 23.502], [1.968, 6.869, 23.868], [10.522, 0.236, 17.779], [1.967, 1.62, 23.872], [10.835, 1.21, 19.714], [10.612, 6.869, 19.818], [1.915, 2.556, 16.321], [7.222, 0.325, 23.502], [3.724, 4.105, 22.11], [8.97, 2.989, 22.399], [0.557, 5.193, 18.732], [7.218, 4.106, 22.112], [3.723, 1.578, 21.919], [5.472, 9.676, 23.929], [2.035, 3.694, 18.132], [7.216, 6.828, 21.92], [1.69, 7.624, 15.847], [7.219, 9.356, 22.109], [8.984, 2.727, 20.311], [10.721, 6.827, 21.915], [8.97, 8.24, 22.399], [7.22, 5.574, 23.503], [3.828, 6.836, 19.663], [7.418, 8.034, 18.113], [8.994, 9.396, 18.296], [7.447, 0.414, 18.0], [7.192, 1.394, 19.763], [1.974, 4.427, 23.925], [3.723, 6.828, 21.918], [5.475, 1.619, 23.878], [5.395, 7.983, 20.299], [8.973, 6.866, 23.869], [7.504, 3.572, 16.087], [7.18, 7.072, 19.784], [10.722, 4.103, 22.11], [5.471, 8.238, 22.4], [1.973, 2.989, 22.398], [10.722, 5.575, 23.498], [10.658, 2.696, 18.207], [10.671, 1.572, 16.164], [8.471, 1.744, 16.062], [5.47, 2.988, 22.402], [7.22, 1.58, 21.918], [0.661, 8.569, 13.955], [1.736, 4.085, 14.05], [9.402, 7.019, 14.839], [4.193, 6.673, 15.377], [10.016, 1.623, 13.04], [6.025, 8.318, 16.087], [1.511, 2.457, 12.284], [5.515, 2.868, 20.268], [5.278, 5.231, 14.261], [10.315, 7.809, 18.077], [3.578, 7.364, 17.757], [4.303, 1.976, 15.591], [7.3, 3.132, 18.311], [10.501, 6.322, 16.563], [6.728, 7.248, 14.058], [9.006, 4.651, 16.911], [10.324, 3.028, 14.613], [4.552, 9.263, 10.378]]}, "run_times": ["melt and quench of 2 cells with the learned potential PET-MAD, 64 runs (162 atoms): 1,998 to 7,492 s each on 4 vCPUs (AMD EPYC, Intel Xeon).", "r²SCAN relaxation, 128 runs (162 atoms): 122 to 1,138 s each on 16 vCPUs (AMD EPYC, Intel Xeon).", "HSE06 single point, 4 runs (162 atoms): 464 to 1,174 s each on 16 vCPUs (AMD EPYC, Intel Xeon)."]}